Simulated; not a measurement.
{"formula": "Mg2Ag5Ga", "space_group": "Pbam", "property": "electric field gradients and quadrupole couplings", "method": {"name": "r²SCAN", "program": "dft", "known_error": "In our tests on 74 crystals, 83 quadrupole couplings of various elements lay typically 10% from the measured ones, and within 25% four times in five, though small ones can be far off."}, "notes": ["The gradients are for atoms at rest. Vzz is the tensor's principal value of largest size. A coupling is the size of eQVzz/h, for the isotope's tabulated quadrupole moment Q (Stone, IAEA, INDC(NDS)-0833, 2021). A site's number counts its element's sites in the structure's order."], "caution": "Some of these results are doubtful; see the notes after them.", "structure": {"cell": {"a": 5.705, "b": 11.38, "c": 4.26}, "sites": [["Mg", "4g", 0.2157, 0.1306, 0], ["Ag", "2b", 0, 0, 0.5], ["Ag", "4g", 0.2193, 0.3822, 0], ["Ag", "4h", 0.0373, 0.7444, 0.5], ["Ga", "2d", 0, 0.5, 0.5]], "relaxed_in": "r²SCAN", "starting_structure": "a calculated one from the Alexandria database"}, "values": {"sites": {"Mg": {"Vzz_1e21_V_per_m2": -0.29, "asymmetry": 0.32, "isotope": "25Mg", "quadrupole_coupling_size_MHz": 1.4, "highest_NQR_line_MHz": 0.412}, "Ag1": {"Vzz_1e21_V_per_m2": 2.85, "asymmetry": 0.36}, "Ag2": {"Vzz_1e21_V_per_m2": 2.56, "asymmetry": 0.91}, "Ag3": {"Vzz_1e21_V_per_m2": -1.41, "asymmetry": 0.58}, "Ga": {"Vzz_1e21_V_per_m2": 2.02, "asymmetry": 0.41, "Vzz_axis": "at 62° to its shortest bond (to Ag)", "isotope": "69Ga", "quadrupole_coupling_size_MHz": 8.37, "highest_NQR_line_MHz": 4.3}}}, "ground_state": {"method": "r²SCAN", "program": "dft", "energy_above_hull_meV_per_atom": 10, "magnetic_order": "none"}, "notes_on_the_results": {"notes": ["By Löwdin's projections, Ga's p orbital along the axis of Vzz holds 0.96 electrons, and the two across it 1.07 each on average. These counts move charge from anions to cations, so they compare only between sites with like neighbours, and to about 0.03 electron. In our tests an imbalance of under 0.2 electron followed the gradient poorly.", "At Mg, Ag1, Ag2 and Ag3, a coarser mesh of k-points may change the gradient by up to a quarter, or by 0.04 × 10²¹ V/m² where it is small.", "Where the asymmetry is near 1, Vzz's sign and axis say little."]}, "run_times": {"this_property": ["r²SCAN single point with electric field gradients, 2 runs (16 atoms): 16 s (288 k-points) and 26 s (640 k-points) on 16 vCPUs (Intel Xeon).", "r²SCAN single point (16 atoms, 288 k-points): 16 s on 16 vCPUs (Intel Xeon).", "Together these used 15 vCPU-minutes."]}}